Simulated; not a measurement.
{"formula": "LaAuIn2", "space_group": "I4/mmm", "property": "electric field gradients and quadrupole couplings", "method": {"name": "r²SCAN", "program": "dft", "known_error": "These runs use's own PAW data, which differ from the ground state's."}, "notes": ["The gradients are for atoms at rest. Vzz is the tensor's principal value of largest size. A coupling is the size of eQVzz/h, for the isotope's tabulated quadrupole moment Q (Stone, IAEA, INDC(NDS)-0833, 2021). A site's number counts its element's sites in the structure's order.", "Spin–orbit coupling is left out, which can move the gradients at and beside Au and In. In our tests it moved some heavy elements' by next to nothing, and Bi's in Bi₂Se₃ by over half.", "At La, In1 and In2, a coarser mesh of k-points may change the gradient by up to a quarter, or by 0.04 × 10²¹ V/m² where it is small."], "structure": {"cell": {"a": 4.901, "c": 17.028}, "sites": [["La", "4e", 0, 0, 0.1376], ["Au", "4d", 0, 0.5, 0.25], ["In", "4c", 0, 0.5, 0], ["In", "4e", 0, 0, 0.3571]], "relaxed_in": "r²SCAN", "starting_structure": "a calculated one from the Alexandria database"}, "values": {"sites": {"La": {"Vzz_1e21_V_per_m2": 0.77, "asymmetry": 0.0, "isotope": "139La", "quadrupole_coupling_size_MHz": 3.81, "highest_NQR_line_MHz": 0.817}, "Au": {"Vzz_1e21_V_per_m2": -2.88, "asymmetry": 0.0, "Vzz_axis": "along c", "isotope": "197Au", "quadrupole_coupling_size_MHz": 38.1, "highest_NQR_line_MHz": 19.1}, "In1": {"Vzz_1e21_V_per_m2": 10.8, "asymmetry": 0.49, "isotope": "115In", "quadrupole_coupling_size_MHz": 201, "highest_NQR_line_MHz": 32.8}, "In2": {"Vzz_1e21_V_per_m2": 6.95, "asymmetry": 0.0, "isotope": "115In", "quadrupole_coupling_size_MHz": 130, "highest_NQR_line_MHz": 21.6}}}, "ground_state": {"method": "r²SCAN", "program": "dft", "energy_above_hull_meV_per_atom": 59, "magnetic_order": "none"}, "notes_on_the_results": {"notes": ["By Löwdin's projections in the DFT code, Au's d orbitals hold 9.62 electrons, and dxy + dx²−y² − (dxz + dyz)/2 − dz² is +0.02, with z along the axis of Vzz. These counts move charge from anions to cations, so they compare only between sites with like neighbours, and to about 0.03 electron. A positive imbalance makes Vzz more positive, but uneven p orbitals, which aren't counted, often outweigh it.", "The gradient at Au is less sure than the known error says. Those of linear gold(I) were 11 to 38% too small, and those of square-planar gold(III) up to 1.9 mm/s off, most of all where the measured one is near zero.", "The remaining notes are on the crystal's structure and ground state.", "Another structure of this formula, one from Alexandria in space group Cmcm, lies 39 meV per atom below the crystal."]}, "run_times": {"this_property": ["r²SCAN single point with electric field gradients (8 atoms, 1,944 k-points): 41 s on 4 vCPUs (Intel Xeon).", "r²SCAN single point with electric field gradients on a coarser k-mesh as a check (8 atoms, 972 k-points): 33 s on 4 vCPUs (Intel Xeon).", "r²SCAN single point (8 atoms, 392 k-points): 19 s on 4 vCPUs (AMD EPYC).", "Together these used 6.2 vCPU-minutes."]}}